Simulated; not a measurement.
{"formula": "CrNbO4", "space_group": "Pbcn", "property": "altermagnetism and spin splitting", "method": {"name": "r²SCAN+U (U = 1 eV on Cr)", "program": "dft", "known_error": "Its classing of a given order agreed with a second analysis for all 137 antiferromagnets in our tests, so it is as sure as the calculated order and structure."}, "notes": ["These values belong to the calculated collinear order, which may well not be the real one, and another order would have others.", "The remaining notes are on the crystal's structure and ground state.", "In our tests on oxides, the gap in r²SCAN with a U missed measured ones by 0.5 eV on average, and was about as often too wide as too narrow.", "r²SCAN+U can choose the wrong magnetic order, or give one to a crystal that really has none."], "values": {"is_altermagnet": false, "largest_spin_moment_within_a_sphere_μB": 2.37, "best_other_order_less_best_altermagnet_meV_per_magnetic_atom": -25}, "structure": {"cell": {"a": 4.514, "b": 11.574, "c": 4.868}, "sites": [["Cr", "4c", 0, 0.0645, 0.25], ["Nb", "4c", 0, 0.3283, 0.25], ["O", "8d", 0.2289, 0.1899, 0.0768], ["O", "8d", 0.2425, 0.0612, 0.5836]], "relaxed_in": "r²SCAN+U (U = 1 eV on Cr)", "starting_structure": "a calculated one from the Materials Project"}, "ground_state": {"method": "r²SCAN+U", "program": "dft", "energy_above_hull_meV_per_atom": 0, "magnetic_order": "antiferromagnetic"}, "notes_on_the_results": {"notes": ["In the calculated order, spins are opposed in all of the Cr–Cr pairs at 2.86 Å. The real crystal's pattern can be another.", "It isn't an altermagnet, since an inversion takes one spin's atoms to the other's, which makes the two spins' bands the same at every k-point. Of the orders that were searched, the best altermagnet lies 25 meV per Cr higher. That compares the best order of each sort on the structure and k-points of the search's rougher runs, and so leaves out what each gains by relaxing."]}}